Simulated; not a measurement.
{"formula": "CeSF", "space_group": "P4/nmm", "property": "orbital make-up of the electronic states", "method": {"name": "r²SCAN, with Löwdin's projections of the states", "program": "our DFT code", "known_error": "In our tests on 61 crystals, our DFT code and VASP agreed within 0.05 eV on a centre and 1 point on a share nine times in ten, but another choice of orbitals often changes a share by 10 to 60% of itself, and typically moves a centre by 0.1 eV, or by 0.3 for an early metal's d and 0.7 for a metal's p."}, "notes": ["Our DFT code projects the states on free atoms' orbitals, made orthogonal by Löwdin's method, and our own script averages over energy, so counts and shares are approximate.", "A shell's centre is the mean energy of the middle 80% of its filled states, over all its element's atoms, and its marks are the means around their 10% and 90% points. Its count includes its share of the bonds, so a formally empty shell has one too.", "What a shell has below the lowest energy that is counted, as in the 2s bands of N, O and F, is left out, so its count can be short.", "Energies are from the valence-band top, and states are counted down to −12 eV. A shell may have gaps between its marks, so its centre is a mean and needn't be a level. Weight in a distant band can pull a mark far out, and the centre too.", "The shares of the highest filled and the lowest empty state are means over any states that are degenerate with them. Those within 0.3 eV can differ, since a flatter band nearby can outweigh that state.", "The rest of the states lies in shells that aren't named, such as most elements' outer s, or in no orbital, as between the atoms. Most metals' empty p shells aren't projected on, so their neighbours' counts and shares take in part of that weight.", "The d shell of Ce is wide enough to take in part of the neighbours' states, so its weight in the filled states can be too high.", "These states are calculated without spin–orbit coupling, which would split Ce 4f.", "The remaining notes are on the crystal's structure and ground state.", "r²SCAN leaves the 4f electron of trivalent Ce at the Fermi level, which can make an insulator a metal. A partly filled 4f shell has several states in r²SCAN, and a calculation can end in one that is up to 0.1 eV per atom above the lowest.", "Beside the open 4f shell of trivalent Ce, Eu or Yb, the gap in r²SCAN usually opens at the 4f levels, and was 4 to 8 times too narrow in our tests on five oxides.", "r²SCAN can choose the wrong magnetic order, or give one to a crystal that really has none."], "caution": "The crystal's structure or ground state is in some doubt; see the notes after the results.", "structure": {"origin_choice": 2, "cell": {"a": 3.993, "c": 6.96}, "sites": [["Ce", "2c", 0.25, 0.25, 0.2303], ["S", "2c", 0.25, 0.25, 0.6501], ["F", "2a", 0.75, 0.25, 0]], "relaxed_in": "r²SCAN", "starting_structure": "a measured one from the Crystallography Open Database"}, "values": {"filled_shells": {"Ce 5d": {"electrons_per_atom": 1.2, "centre_eV": -4.26, "lower_mark_eV": -7.2, "upper_mark_eV": -2.4}, "Ce 4f": {"electrons_per_atom": 1.2, "centre_eV": -0.43, "lower_mark_eV": -3.1, "upper_mark_eV": -0.1}, "S 3p": {"electrons_per_atom": 4.6, "centre_eV": -2.99, "lower_mark_eV": -4.1, "upper_mark_eV": -2.1}, "F 2p": {"electrons_per_atom": 5.5, "centre_eV": -6.77, "lower_mark_eV": -7.4, "upper_mark_eV": -5.9}}, "shares_within_0.3_eV_of_the_valence_band_top_percent": {"Ce 4f": 98, "Ce 5d": 1, "S 3p": 1}, "shares_within_0.3_eV_of_the_conduction_band_bottom_percent": {"Ce 5d": 62, "Ce 4f": 30, "S 3p": 1, "the rest": 7}, "shares_of_the_highest_filled_state_percent": {"Ce 4f": 95, "S 3p": 4, "F 2p": 1}, "shares_of_the_lowest_empty_state_percent": {"Ce 5d": 79, "Ce 4f": 13, "the rest": 8}, "other_spins_edge_below_the_valence_band_top_eV": 1.58, "other_spins_edge_above_the_conduction_band_bottom_eV": 0.22, "top_and_bottom_have_opposite_spins": false}, "ground_state": {"method": "r²SCAN", "program": "our DFT code", "energy_above_hull_meV_per_atom": 0, "magnetic_order": "ferromagnetic", "kind_of_order_is_decided_in_this_method": false}, "notes_on_the_results": {"notes": ["The remaining notes are on the crystal's structure and ground state.", "The magnetic order is undecided, since the lowest states are too close to rank with confidence.", "The gap depends on the order: in r²SCAN and on the same k-points, another state, with opposed spins and no net moment, has a gap that is 0.11 eV wider.", "A distortion to a lower symmetry strains the crystal by up to 0.3%, which is averaged out in the structure that is given."]}, "run_times": {"this_property": ["Our DFT code, r²SCAN single point with density of states (6 atoms, 320 k-points, 1,568-point k-mesh for the density of states, spin-polarised): 22 s on 16 vCPUs (AMD EPYC)."]}}